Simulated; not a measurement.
{"formula": "U2Ni3CuSi4", "space_group": "P-4m2", "property": "relaxed structure and formation energy", "method": {"name": "r²SCAN", "program": "dft", "known_error": "On compounds of Pa to Cm in our tests, with or without rVV10, it missed over 50 measured formation enthalpies by 0.07 to 0.08 eV per atom and 147 volumes by 2.2% on average. Its competing phases and elements may have used any of our builds. Put on one zero, their energies agreed within 0.13 meV per atom in nine of ten, but about one magnetic run in fifty ended in another state."}, "notes": ["A learned potential took the relaxation's first steps, and DFT finished it. No distortion of lower symmetry was looked for, except any that an order of spins or orbitals brings, so the crystal may be unstable against one.", "The values with spin–orbit coupling rest on a further run, with no atom moved and the spins started along c. All the others leave it out. With Pa to Cm we haven't tested the coupling's effect on the formation energy against measurement, and it can differ much between functionals and between programs.", "The hull is built from a list of measured and predicted phases of these elements, in the same method. Most of those were relaxed by a learned potential and then loosely by DFT, which in a few left the potential's cell as it was.", "In our tests the cohesive energies of 22 transition metals missed by 0.4 eV per atom on average, and a compound carries its elements' errors in proportion.", "In our tests the cohesive energies of Th to Cm missed by up to 1 eV per atom.", "The states at the Fermi level are averaged over about 0.1 eV.", "A label such as Ni1 counts that element's sites, in the structure's order.", "Our list of phases has no other structure of this formula, so none was compared.", "A partly filled 5f shell has several states in r²SCAN, and a calculation can end in one that is up to 0.1 eV per atom above the lowest, with another gap and another ranking of the magnetic orders. In our tests, r²SCAN's volumes for metals with moments on uranium ran from 4% too small to 7% too large.", "The moments on uranium are the spins alone, without the orbital moment, which opposes the spin and is usually as large or larger. The real moments on uranium, and their order, may be quite different, and in many such metals they vanish.", "Uranium has no stable isotope, so this crystal is radioactive.", "DFT can miss strong correlation in the 5f bands of uranium, so the real states at the Fermi level may be quite different.", "r²SCAN can give a metal moments that are too large, or that the real one lacks, and can choose the wrong order."], "structure": {"cell": {"a": 4.034, "c": 9.257}, "sites": [["U", "2g", 0, 0.5, 0.2506], ["Ni", "1a", 0, 0, 0], ["Ni", "2g", 0, 0.5, 0.6196], ["Cu", "1b", 0.5, 0.5, 0], ["Si", "1c", 0.5, 0.5, 0.5], ["Si", "1d", 0, 0, 0.5], ["Si", "2g", 0, 0.5, 0.8661]], "relaxed_in": "r²SCAN", "before_relaxation": {"source": "a calculated one from the Alexandria database", "space_group": "P-4m2", "cell": {"a": 3.984, "c": 9.454}, "sites": [["U", "2g", 0, 0.5, 0.2515], ["Ni", "1a", 0, 0, 0], ["Ni", "2g", 0, 0.5, 0.6224], ["Cu", "1b", 0.5, 0.5, 0], ["Si", "1c", 0.5, 0.5, 0.5], ["Si", "1d", 0, 0, 0.5], ["Si", "2g", 0, 0.5, 0.8642]]}}, "values": {"formation_energy_eV_per_atom": -0.633, "energy_above_hull_meV_per_atom": 1, "cohesive_energy_eV_per_atom": 5.38, "band_gap_eV": 0.0, "states_at_fermi_level_per_eV_per_atom": 0.59, "unenhanced_sommerfeld_coefficient_mJ_per_K2_per_mol_of_atoms": 1.39, "density_g_per_cm3": 9.13, "volume_Å3_per_atom": 15.06, "magnetic_order": "antiferromagnetic", "kind_of_order_is_decided_in_this_method": true, "net_moment_μB_per_formula_unit": 0.0, "formation_energy_with_spin_orbit_eV_per_atom": -0.639, "band_gap_with_spin_orbit_eV": 0.0, "states_at_fermi_level_with_spin_orbit_per_eV_per_atom": 0.63, "dimensions_of_bonding": 3, "is_polar": false, "nearest_neighbours_Å": {"Ni–Si": 2.28, "Cu–Si": 2.37, "U–Si": 3.05}, "neighbours": {"U": "8 Si (4 at 3.05 and 4 at 3.07 Å), 6 Ni (2 at 3.07 and 4 at 3.10 Å) and 2 Cu at 3.07 Å [1 more Si at 3.56 Å]", "Ni1": "4 Si at 2.37 Å, 4 Cu at 2.85 Å and 4 U at 3.07 Å", "Ni2": "5 Si (1 at 2.28 and 4 at 2.30 Å) and 4 U at 3.10 Å", "Cu": "4 Si at 2.37 Å, 4 Ni at 2.85 Å and 4 U at 3.07 Å", "Si1 and Si2": "4 Ni at 2.30 Å, 4 Si at 2.85 Å and 4 U at 3.07 Å", "Si3": "3 Ni (1 at 2.28 and 2 at 2.37 Å), 2 Cu at 2.37 Å and 4 U at 3.05 Å [1 more U at 3.56 Å]"}, "shortest_distances_of_other_pairs_Å": {"Ni–Ni": 3.61}, "lowest_mixture_of_other_formulas": [{"formula": "UNi2Si2", "space_group": "P4/nmm", "share_of_atoms": 0.75, "formation_energy_eV_per_atom": -0.702, "structure_is_by_analogy": true}, {"formula": "UCu2Si2", "space_group": "I4/mmm", "share_of_atoms": 0.25, "formation_energy_eV_per_atom": -0.431, "structure_is_from": "the Materials Project"}], "energy_above_that_mixture_meV_per_atom": 1}, "notes_on_the_results": {"notes": ["The formation energy is relative to α-U, ferromagnetic fcc Ni, fcc Cu and diamond Si.", "The UNi₂Si₂ in the mixture lies 4 meV per atom below a measured form, which is in space group I4/mmm (COD 1537975)."]}, "run_times": {"relaxation_and_ground_state": ["The learned potential PET-OMat, first guess at the structure, which DFT may not use (10 atoms): 10 s on 4 vCPUs (AMD EPYC).", "r²SCAN single point, 5 runs (10 atoms): from 8 s (256 k-points, light settings) to 34 s (588 k-points, spin-polarised) on 4 vCPUs (AMD EPYC), summing to 1.7 min.", "r²SCAN single point, 7 runs (20 atoms, spin-polarised): from 17 s (128 k-points, light settings) to 54 s (294 k-points) on 16 vCPUs, summing to 3.5 min.", "r²SCAN relaxation, 4 runs (spin-polarised): from 2.7 min (10 atoms, 256 k-points, 11 steps) to 5.7 min (20 atoms, 128 k-points, 8 steps) on 16 vCPUs (AMD EPYC), summing to 18 min.", "r²SCAN single point, 2 runs (spin-polarised, light settings): 84 s (40 atoms, 64 k-points) and 8.7 min (20 atoms, 128 k-points) on 16 vCPUs.", "r²SCAN single point with band energies (20 atoms, 294 k-points, bands at 143 k-points, spin-polarised): 72 s on 16 vCPUs (AMD EPYC).", "r²SCAN single point with density of states (20 atoms, 64 k-points, 512-point k-mesh for the density of states, spin-polarised): 39 s on 16 vCPUs (AMD EPYC).", "r²SCAN+SOC single point with density of states (20 atoms, 64 k-points, 512-point k-mesh for the density of states): 69 s on 16 vCPUs (AMD EPYC).", "Together these used 9.2 vCPU-hours."]}}